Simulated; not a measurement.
{"formula": "CsRbCO3", "space_group": "C2/c", "property": "effective masses", "method": {"name": "r²SCAN without spin–orbit coupling or phonons, as the bare bands' conductivity masses, averaged over each edge's carriers at 300 K", "program": "The DFT code and BoltzTraP2 26.3.1", "known_error": "We have no test on bands as narrow as its holes', whose masses depend strongly on the functional, and whose real carriers often hop as small polarons, while in our tests the electrons' masses of 12 semiconductors were 8% off HSE06's."}, "notes": ["A carrier's mass is the harmonic mean over directions.", "The distance to the next band is the least at one k-point, among the states within 0.1 eV of the edge.", "A density-of-states mass gives the effective density of states at 300 K, and can lie under the conductivity mass where a band isn't parabolic.", "The remaining notes are on the crystal's structure and ground state.", "The gap in r²SCAN is typically 20 to 30% too narrow, by our tests."], "values": {"electron_mass_mₑ": 0.5, "electron_masses_by_direction_mₑ": {"at 8° from c": 0.37, "across that direction": 0.61}, "electron_density_of_states_mass_mₑ": 0.51, "effective_density_of_conduction_states_at_300_K_per_cm3": 9.1e+18, "conduction_bottom_at": "Γ", "distance_to_the_next_conduction_band_eV": 1.32, "hole_mass_mₑ": 15, "hole_masses_by_direction_mₑ": {"at 11° from a": 11, "along b": 12, "at 11° from the normal to the ab plane": 41}, "hole_density_of_states_mass_mₑ": 13, "effective_density_of_valence_states_at_300_K_per_cm3": 1.2e+21, "valence_top_at": "Γ", "distance_to_the_next_valence_band_eV": 0.0}, "structure": {"cell": {"a": 6.158, "b": 10.698, "c": 6.961, "beta": 94.65}, "sites": [["Cs", "4e", 0, 0.332, 0.25], ["Rb", "4a", 0, 0, 0], ["C", "4e", 0, 0.6655, 0.25], ["O", "4e", 0, 0.7864, 0.25], ["O", "8f", 0.176, 0.3949, 0.7196]], "relaxed_in": "r²SCAN", "starting_structure": "a calculated one, made by putting other elements into a structure from the Materials Project or the Crystallography Open Database and relaxing it with the learned potential PET-OMat"}, "ground_state": {"method": "r²SCAN", "program": "dft", "energy_above_hull_meV_per_atom": 0, "magnetic_order": "none"}, "run_times": {"this_property": ["r²SCAN single point with band energies, 5 runs (12 atoms, 45 k-points): from 6 s (bands at 182 k-points) to 16 s (bands at 320 k-points) on 16 vCPUs, summing to 47 s.", "r²SCAN single point with band energies (12 atoms, 45 k-points, bands at 63 k-points): 23 s on 4 vCPUs (Intel Xeon).", "BoltzTraP2, band interpolation and Boltzmann transport (12 atoms, 3 bands, 492 irreducible k-points): 30 s on 4 vCPUs (AMD EPYC).", "Together these used 16 vCPU-minutes."]}}